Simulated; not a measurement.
{"formula": "NaAgRuF6", "space_group": "P-31c", "property": "Bader charges", "method": {"name": "r²SCAN, with Bader's analysis of the density", "program": "our DFT code", "known_error": "In our tests on over 100 crystals, our DFT code's and VASP's mean charges of an element differed by 0.01 e in the median, and by about 0.3 e at most, in perchlorates, where our DFT code's match a calculation with all the electrons."}, "notes": ["A Bader charge is not an oxidation state: in a salt it's usually smaller, and in an alloy it also counts how the atoms share the space.", "Our own script averages the atoms' charges, and gives any maximum of the density on a bond between two like atoms of a non-metal or metalloid to those atoms.", "The remaining notes are on the crystal's structure and ground state.", "r²SCAN can choose the wrong magnetic order, or give one to a crystal that really has none."], "caution": "The crystal's structure or ground state is in some doubt; see the notes after the results.", "structure": {"cell": {"a": 5.648, "c": 9.503}, "sites": [["Na", "2c", "1/3", "2/3", 0.25], ["Ag", "2b", 0, 0, 0], ["Ru", "2d", "2/3", "1/3", 0.25], ["F", "12i", 0.0473, 0.3865, 0.6358]], "relaxed_in": "r²SCAN", "starting_structure": "a calculated one from the Alexandria database"}, "values": {"mean_charges_e": {"Na": 0.91, "Ag": 0.88, "Ru": 2.18, "F": -0.66}, "mean_basin_volumes_Å3": {"Na": 8.3, "Ag": 20.3, "Ru": 10.7, "F": 15.2}}, "ground_state": {"method": "r²SCAN", "program": "our DFT code", "energy_above_hull_meV_per_atom": 16, "magnetic_order": "ferromagnetic", "kind_of_order_is_decided_in_this_method": false}, "notes_on_the_results": {"notes": ["The remaining notes are on the crystal's structure and ground state.", "The magnetic order is undecided, since the lowest states are too close to rank with confidence.", "The gap depends on the order: in r²SCAN and on the same k-points, another state, with opposed spins and no net moment, has a gap that is 0.11 eV wider.", "A distortion to a lower symmetry strains the crystal by up to 0.9% and shifts atoms by up to 0.05 Å, which is averaged out in the structure that is given.", "Without a U, the gap in r²SCAN of a compound with moments on an open d shell can be several times too narrow.", "The ground state leaves out spin–orbit coupling, which is strong on Ru, and can change or remove the moments, and with them the order and any gap."]}, "run_times": {"this_property": ["Our DFT code, r²SCAN single point with Bader charges (18 atoms, 144 k-points, spin-polarised): 29 s on 16 vCPUs (Intel Xeon)."]}}